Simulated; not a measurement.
{"formula": "Nb12AuGa3", "space_group": "Pmmm", "property": "electric field gradients and quadrupole couplings", "method": {"name": "r²SCAN", "program": "dft", "known_error": "These runs use the DFT code's usual PAW data, as the ground state did."}, "notes": ["The gradients are for atoms at rest. Vzz is the tensor's principal value of largest size. A coupling is the size of eQVzz/h, for the isotope's tabulated quadrupole moment Q (Stone, IAEA, INDC(NDS)-0833, 2021). A site's number counts its element's sites in the structure's order.", "Spin–orbit coupling is left out, which can move the gradients at and beside Au. In our tests it moved some heavy elements' by next to nothing, and Bi's in Bi₂Se₃ by over half.", "The gradients are those of the magnetic state, whose order, uneven filling of the orbitals or slight distortion can give a site a gradient or an asymmetry that the structure's symmetry forbids. Where it makes a site's atoms differ, the largest is given. An NQR line leaves out the hyperfine field of that order, which would split it."], "caution": "Some of these results are doubtful; see the notes after them.", "structure": {"cell": {"a": 5.169, "b": 5.184, "c": 10.357}, "sites": [["Nb", "2m", 0, 0.2511, 0], ["Nb", "2n", 0, 0.249, 0.5], ["Nb", "2s", 0.5, 0, 0.1219], ["Nb", "2s", 0.5, 0, 0.3723], ["Nb", "4x", 0.2498, 0.5, 0.2524], ["Au", "1f", 0.5, 0.5, 0], ["Ga", "1h", 0.5, 0.5, 0.5], ["Ga", "2q", 0, 0, 0.2514]], "relaxed_in": "r²SCAN", "starting_structure": "a calculated one from the Alexandria database"}, "values": {"sites": {"Nb1": {"Vzz_1e21_V_per_m2": 6.84, "asymmetry": 0.82, "isotope": "93Nb", "quadrupole_coupling_size_MHz": 52.9, "highest_NQR_line_MHz": 8.32}, "Nb2": {"Vzz_1e21_V_per_m2": 12.5, "asymmetry": 0.21, "isotope": "93Nb", "quadrupole_coupling_size_MHz": 97.0, "highest_NQR_line_MHz": 16.1}, "Nb3": {"Vzz_1e21_V_per_m2": 12.1, "asymmetry": 0.08, "isotope": "93Nb", "quadrupole_coupling_size_MHz": 93.5, "highest_NQR_line_MHz": 15.6}, "Nb4": {"Vzz_1e21_V_per_m2": 8.97, "asymmetry": 0.2, "isotope": "93Nb", "quadrupole_coupling_size_MHz": 69.4, "highest_NQR_line_MHz": 11.5}, "Nb5": {"Vzz_1e21_V_per_m2": 10.8, "asymmetry": 0.11, "isotope": "93Nb", "quadrupole_coupling_size_MHz": 83.8, "highest_NQR_line_MHz": 14.0}, "Au": {"Vzz_1e21_V_per_m2": 4.34, "asymmetry": 0.44, "Vzz_axis": "along c", "isotope": "197Au", "quadrupole_coupling_size_MHz": 57.4, "highest_NQR_line_MHz": 29.6}, "Ga1": {"Vzz_1e21_V_per_m2": -0.99, "asymmetry": 0.33, "isotope": "69Ga", "quadrupole_coupling_size_MHz": 4.09, "highest_NQR_line_MHz": 2.08}, "Ga2": {"Vzz_1e21_V_per_m2": -0.15, "asymmetry": 0.64, "isotope": "69Ga", "quadrupole_coupling_size_MHz": 0.636, "highest_NQR_line_MHz": 0.339}}}, "ground_state": {"method": "r²SCAN", "program": "dft", "energy_above_hull_meV_per_atom": 37, "magnetic_order": "ferromagnetic", "kind_of_order_is_decided_in_this_method": false}, "notes_on_the_results": {"notes": ["By Löwdin's projections in the DFT code, Au's d orbitals hold 9.37 electrons, and dxy + dx²−y² − (dxz + dyz)/2 − dz² is 0.00, with z along the axis of Vzz. These counts move charge from anions to cations, so they compare only between sites with like neighbours, and to about 0.03 electron. A positive imbalance makes Vzz more positive, but uneven p orbitals, which aren't counted, often outweigh it.", "The gradient at Au is less sure than the known error says. Those of linear gold(I) were 11 to 38% too small, and those of square-planar gold(III) up to 1.9 mm/s off, most of all where the measured one is near zero.", "At Nb1, Nb2, Nb3, Nb4, Nb5, Ga1 and Ga2, a coarser mesh of k-points may change the gradient by up to a quarter, or by 0.04 × 10²¹ V/m² where it is small.", "Where the asymmetry is near 1, Vzz's sign and axis say little.", "The remaining notes are on the crystal's structure and ground state.", "The magnetic order is undecided, since the lowest states are too close to rank with confidence. DFT often gives a metal weak moments that the real one lacks, so this one's may not be real."]}, "run_times": {"this_property": ["r²SCAN single point with electric field gradients (16 atoms, 648 k-points, spin-polarised): 3.0 min on 16 vCPUs (Intel Xeon).", "r²SCAN single point with electric field gradients on a coarser k-mesh as a check (16 atoms, 320 k-points, spin-polarised): 69 s on 16 vCPUs (Intel Xeon).", "r²SCAN single point (16 atoms, 320 k-points, spin-polarised): 65 s on 16 vCPUs (AMD EPYC).", "Together these used 84 vCPU-minutes."]}}